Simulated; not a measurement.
{"formula": "LaMg11", "space_group": "I4_1/amd", "property": "orbital make-up of the electronic states", "method": {"name": "r²SCAN, with Löwdin's projections of the states", "program": "our DFT code", "known_error": "In our tests on 61 crystals, our DFT code and VASP agreed within 0.05 eV on a centre and 1 point on a share nine times in ten, but another choice of orbitals often changes a share by 10 to 60% of itself, and typically moves a centre by 0.1 eV, or by 0.3 for an early metal's d and 0.7 for a metal's p."}, "notes": ["Our DFT code projects the states on free atoms' orbitals, made orthogonal by Löwdin's method, and our own script averages over energy, so counts and shares are approximate.", "A shell's centre is the mean energy of the middle 80% of its filled states, over all its element's atoms, and its marks are the means around their 10% and 90% points. Its count includes its share of the bonds, so a formally empty shell has one too.", "Energies are from the Fermi level, and states are counted down to −12 eV, or −17 for La 5d. A shell may have gaps between its marks, so its centre is a mean and needn't be a level. Weight in a distant band can pull a mark far out, and the centre too.", "Densities of states are of both spins, and are converged to about 5%, except beside narrow peaks and in dips. Those at the Fermi level are averaged over about 0.1 eV, so beside a steep edge they take in its tail.", "The d shell of La is wide enough to take in part of the neighbours' states, so its weight in the filled states and at the Fermi level can be too high.", "The f shell of La is empty in the free atom, so its count is mixed in from other states, and its weight in the filled states and at the Fermi level depends much on the projection."], "caution": "Some of these results are doubtful; see the notes after them.", "values": {"filled_shells": {"La 5d": {"electrons_per_atom": 3.0, "centre_eV": -1.25, "lower_mark_eV": -3.3, "upper_mark_eV": -0.2}, "La 4f": {"electrons_per_atom": 0.1, "centre_eV": -0.9, "lower_mark_eV": -2.4, "upper_mark_eV": -0.1}}, "states_at_the_fermi_level_per_eV_per_atom": 0.38, "mean_states_per_eV_per_atom_in_ranges_from_the_fermi_level": {"−1.5 to 0 eV": 0.48, "−0.3 to 0 eV": 0.34, "0 to 0.3 eV": 0.39, "0 to 1.5 eV": 1.04}, "shares_at_the_fermi_level_percent": {"La 5d": 29, "La 4f": 2, "the rest": 69}, "states_at_the_fermi_level_per_eV_per_atom_of_its_element": {"La 5d": 1.33, "La 4f": 0.11}}, "structure": {"origin_choice": 2, "cell": {"a": 12.223, "c": 7.864}, "sites": [["La", "4a", 0, 0.75, 0.125], ["Mg", "4b", 0, 0.25, 0.375], ["Mg", "8d", 0, 0, 0.5], ["Mg", "32i", 0.1223, 0.0455, 0.1773]], "relaxed_in": "r²SCAN", "starting_structure": "a calculated one from the Alexandria database"}, "ground_state": {"method": "r²SCAN", "program": "our DFT code", "energy_above_hull_meV_per_atom": 26, "magnetic_order": "none"}, "notes_on_the_results": {"notes": ["Within 1.5 eV of the Fermi level the density of states, per eV and atom and averaged over about 0.1 eV, is highest (3.61) at +1.40 eV. Within 1.5 eV of the Fermi level it is lowest (0.34) at −0.15 eV.", "The rest of the states lies in shells that aren't named, such as most elements' outer s, or in no orbital, as between the atoms. At the Fermi level it is so large that the named shells are a poor description. Most metals' empty p shells aren't projected on, so their neighbours' counts and shares take in part of that weight."]}, "run_times": {"this_property": ["Our DFT code, r²SCAN single point with density of states (24 atoms, 6×6×6 k-mesh, 10×10×10 k-mesh for the density of states): 97 s on 16 vCPUs (Intel Xeon)."]}}